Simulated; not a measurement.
{"formula": "AgZnBi", "space_group": "C2/m", "property": "relaxed structure and formation energy", "method": {"name": "r²SCAN+rVV10", "program": "our DFT code", "known_error": "On layered crystals in our tests, it missed measured formation enthalpies by 0.08 eV per atom and volumes by 1.9% on average. Its competing phases and elements may have used any of our builds. Put on one zero, their energies agreed within 0.13 meV per atom in nine of ten, but about one magnetic run in fifty ended in another state."}, "notes": ["The values with spin–orbit coupling rest on a further run, with no atom moved. All the others leave it out. In our tests on six compounds, our DFT code and VASP differed by 0.01 eV per atom on average in the coupling's effect on the formation energy.", "The hull is built from a list of measured and predicted phases of these elements, in the same method. Most of those were relaxed by a learned potential and then loosely by DFT, which in a few left the potential's cell as it was.", "In our tests the cohesive energies of 22 transition metals missed by 0.4 eV per atom on average, and a compound carries its elements' errors in proportion.", "Without spin–orbit coupling, which lowers free atoms of Tl, Pb, Bi and Po, the cohesive energy is too high.", "The states at the Fermi level are averaged over about 0.1 eV.", "The formation energy is relative to fcc Ag, hcp Zn and rhombohedral Bi.", "Our list of phases has no other structure of this formula, so none was compared."], "structure": {"cell": {"a": 8.066, "b": 4.589, "c": 8.002, "beta": 115.86}, "sites": [["Ag", "4i", 0.1718, 0, 0.3813], ["Zn", "4i", 0.4815, 0, 0.3267], ["Bi", "4i", 0.2489, 0, 0.8315]], "relaxed_in": "r²SCAN+rVV10", "before_relaxation": {"source": "a calculated one from the Alexandria database", "space_group": "C2/m", "cell": {"a": 8.372, "b": 4.688, "c": 8.038, "beta": 118.76}, "sites": [["Ag", "4i", 0.1695, 0, 0.3751], ["Zn", "4i", 0.4778, 0, 0.3215], ["Bi", "4i", 0.2565, 0, 0.8386]]}}, "values": {"formation_energy_eV_per_atom": 0.081, "energy_above_hull_meV_per_atom": 116, "cohesive_energy_eV_per_atom": 2.39, "band_gap_eV": 0.0, "states_at_fermi_level_per_eV_per_atom": 0.24, "unenhanced_sommerfeld_coefficient_mJ_per_K2_per_mol_of_atoms": 0.57, "density_g_per_cm3": 9.53, "volume_Å3_per_atom": 22.21, "magnetic_order": "none", "formation_energy_with_spin_orbit_eV_per_atom": 0.098, "band_gap_with_spin_orbit_eV": 0.0, "states_at_fermi_level_with_spin_orbit_per_eV_per_atom": 0.28, "dimensions_of_bonding": 2, "is_polar": false, "nearest_neighbours_Å": {"Zn–Zn": 2.66, "Ag–Zn": 2.69, "Zn–Bi": 2.88}, "neighbours": {"Ag": "4 Zn (2 at 2.69, 1 at 2.72 and 1 at 2.75 Å), 2 Ag at 2.89 Å and 4 Bi (1 at 3.06, 2 at 3.09 and 1 at 3.38 Å)", "Zn": "1 Zn at 2.66 Å, 4 Ag (2 at 2.69, 1 at 2.72 and 1 at 2.75 Å) and 4 Bi (2 at 2.88, 1 at 2.95 and 1 at 3.57 Å)", "Bi": "4 Zn (2 at 2.88, 1 at 2.95 and 1 at 3.57 Å), 4 Ag (1 at 3.06, 2 at 3.09 and 1 at 3.38 Å) and 2 Bi at 3.54 Å"}, "lowest_mixture_of_other_formulas": [{"formula": "Ag6Zn7", "space_group": "R-3m", "share_of_atoms": 0.542, "formation_energy_eV_per_atom": -0.055, "structure_is_from": "Alexandria"}, {"formula": "Bi", "share_of_atoms": 0.333}, {"formula": "Ag2Zn", "space_group": "P-62m", "share_of_atoms": 0.125, "formation_energy_eV_per_atom": -0.041, "structure_is_from": "Alexandria"}], "energy_above_that_mixture_meV_per_atom": 116}, "notes_on_the_results": {"notes": ["DFT reaches this structure both by itself and after a learned potential has taken the relaxation's first steps. No distortion of lower symmetry was looked for, except any that an order of spins or orbitals brings, so the crystal may be unstable against one.", "The strongest bonds, judged by their lengths, form layers, and the shortest contact between those is Bi–Bi at 3.54 Å.", "No lower state came from starting with parallel spins.", "Its electrons could fill whole bands, but these overlap the next by at least 1.55 eV."]}, "run_times": {"relaxation_and_ground_state": ["The learned potential PET-MAD, first guess at the structure, which DFT may not use (6 atoms): 10 s on 4 vCPUs (Intel Xeon).", "Our DFT code, r²SCAN+rVV10 single point, 5 runs (6 atoms): from 6 s (240 k-points, light settings) to 11 s (240 k-points, spin-polarised, light settings) on 4 vCPUs (AMD EPYC), summing to 40 s.", "Our DFT code, r²SCAN+rVV10 relaxation, 4 runs (6 atoms): from 9 s (120 k-points, 8 steps) to 15 s (720 k-points, 6 steps) on 16 vCPUs (AMD EPYC), summing to 47 s.", "Our DFT code, r²SCAN+rVV10 single point with band energies (6 atoms, 375 k-points, bands at 414 k-points): 11 s on 16 vCPUs (AMD EPYC).", "Our DFT code, r²SCAN+rVV10 single point with density of states (6 atoms, 192 k-points, 1,536-point k-mesh for the density of states): 9 s on 16 vCPUs (AMD EPYC).", "Our DFT code, r²SCAN+rVV10+SOC single point with density of states (6 atoms, 192 k-points, 1,536-point k-mesh for the density of states): 33 s on 16 vCPUs (AMD EPYC).", "Together these used 30 vCPU-minutes."]}}